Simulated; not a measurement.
{"formula": "NbS2", "space_group": "R3m", "property": "band gap", "method": {"name": "HSE06, without phonons or spin–orbit coupling", "program": "dft", "known_error": "In our one test on a magnet of a 4d or 5d metal HSE06's gap was about 2 eV wider than the measured one, and in 44 magnetic insulators of 3d metals it missed by 0.7 eV on average."}, "notes": ["Whether the gap is direct is judged in the zone of the magnetic cell, which is 4 times as large as the crystal's primitive cell and folds its bands.", "An atomic sphere holds only a third to three quarters of a 4d or 5d ion's spin.", "The remaining notes are on the crystal's structure and ground state.", "r²SCAN+rVV10 can choose the wrong magnetic order, or give one to a crystal that really has none."], "caution": "Some of these results are doubtful; see the notes after them.", "structure": {"cell": {"a": 3.34, "c": 18.385}, "sites": [["Nb", "3a", 0, 0, 0], ["S", "3a", 0, 0, 0.2487], ["S", "3a", 0, 0, 0.4183]], "relaxed_in": "r²SCAN+rVV10", "starting_structure": "a calculated one from the Alexandria database"}, "values": {"band_gap_eV": 0.53, "gap_type": "indirect", "least_direct_gap_eV": 0.67, "sizes_of_the_largest_moments_within_atomic_spheres_μB": {"Nb": 0.5}}, "measured": ["Measured on NbS2 (2H, P63/mmc): band gap 0 eV (a metal, no gap).", "Measured on NbS2 (P63/mmc): band gap 0 eV (a metal, no gap)."], "ground_state": {"method": "r²SCAN+rVV10", "program": "dft", "energy_above_hull_meV_per_atom": 0, "band_gap_eV": 0.12, "magnetic_order": "antiferromagnetic"}, "notes_on_the_results": {"notes": ["HSE06 can hold up moments and open a false gap in a compound of a 4d or 5d metal that is really a metal, as many ruthenates and molybdates are.", "The remaining notes are on the crystal's structure and ground state.", "The crystal's relaxation began in space group Fmm2 with 3 atoms in the primitive cell, and didn't keep that symmetry, though it ended within 0.03 Å of some that it had lacked.", "Calculated moments can open a gap as narrow as this crystal's in one that is really a metal, as r²SCAN's do in TaSe₂, though a real gap may also be wider."]}, "run_times": {"this_property": ["HSE06 single point with band energies, 2 runs (12 atoms, 36 k-points, spin-polarised): 63 s (bands at 9 k-points) and 70 s (bands at 7 k-points) on 16 vCPUs (AMD EPYC).", "PBEsol+U single point (12 atoms, 12 k-points, spin-polarised): 8 s on 4 vCPUs (AMD EPYC).", "HSE06 single point (12 atoms, 36 k-points, spin-polarised): 35 s on 16 vCPUs (AMD EPYC).", "Together these used 45 vCPU-minutes."]}}